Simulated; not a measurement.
{"formula": "RbNaCuBr4", "space_group": "P-1", "property": "magnetic ordering temperature, exchange couplings and magnons", "method": {"name": "r²SCAN+U+rVV10 (U = 3 eV on Cu) fit to collinear orders' energies, with a classical Monte Carlo", "program": "The DFT code and UppASD 6.0.2", "known_error": "Our tests had too few crystals with such spins to give its error."}, "notes": ["These values belong to the calculated collinear order, which may well not be the real one, and another order would have others.", "The couplings are from the energies of collinear orders, with the relaxed crystal held. 18 runs were made, in cells of up to 56 atoms. The k-meshes have 12 to 24 points.", "Without a U, this fit gave KCuF₃ five times its measured temperature, so with spins on Cu its temperatures may be far too high.", "The Curie–Weiss temperature is much rougher than an ordering temperature, and can have the wrong sign where couplings compete.", "A coupling's neighbours are the number of such pairs that an atom of its first site has, on average.", "With the same couplings, quantum spins S would have mean-field and Curie–Weiss temperatures (S + 1)/S times as large as these classical ones.", "With a U the couplings and magnons may still be too strong. Classical spins order too low, which can hide that in the temperature.", "The remaining notes are on the crystal's structure and ground state.", "In our tests on five chlorides and bromides, the gap in r²SCAN with a U was up to 1.5 eV too narrow.", "r²SCAN+U+rVV10 can choose the wrong magnetic order, or give one to a crystal that really has none.", "With a U, an order of the d orbitals can distort a crystal far more than it really does."], "caution": "Some of these results are doubtful; see the notes after them.", "values": {"neel_temperature_K": null, "mean_field_temperature_K": null, "curie_weiss_temperature_K": -12, "model_keeps_the_order": null, "magnon_bandwidth_meV": null, "mean_spins_with_what_they_induce_μB": {"Cu": 1.0}, "chief_couplings": [{"pair": "Cu–Cu", "distance_Å": 5.37, "neighbours": 1, "spins": "opposed", "J_meV": -1.66}, {"pair": "Cu–Cu", "distance_Å": 5.58, "neighbours": 1, "spins": "opposed", "J_meV": -0.44}, {"pair": "Cu–Cu", "distance_Å": 5.64, "neighbours": 1, "spins": "opposed", "J_meV": -0.6}, {"pair": "Cu–Cu", "distance_Å": 7.42, "neighbours": 1, "spins": "opposed", "J_meV": -0.15}, {"pair": "Cu–Cu", "distance_Å": 7.47, "neighbours": 2, "spins": "parallel", "J_meV": -0.1}]}, "structure": {"cell": {"a": 6.982, "b": 7.475, "c": 8.839, "alpha": 104.84, "beta": 104, "gamma": 93.57}, "sites": [["Rb", "2i", 0.1812, 0.1786, 0.3573], ["Na", "2i", 0.2165, 0.382, 0.8937], ["Cu", "2i", 0.3404, 0.7066, 0.2396], ["Br", "2i", 0.1109, 0.7784, 0.0183], ["Br", "2i", 0.1134, 0.6487, 0.388], ["Br", "2i", 0.3869, 0.0669, 0.721], ["Br", "2i", 0.4996, 0.5683, 0.7764]], "relaxed_in": "r²SCAN+U+rVV10 (U = 3 eV on Cu)", "starting_structure": "a calculated one from the Alexandria database"}, "ground_state": {"method": "r²SCAN+U+rVV10", "program": "dft", "energy_above_hull_meV_per_atom": 48, "magnetic_order": "antiferromagnetic"}, "notes_on_the_results": {"notes": ["They are fitted to E = −Σ J e·e over pairs of unit vectors, so a positive J favours parallel spins. There are 7 couplings, out to 7.5 Å, which take in those of longer bonds. Of the couplings, 2 are too small to tell from none, and taken as none. The fit misses the energies by 0.10 meV per spin, where those energies span 3.0 meV per spin. So large a misfit could hide weak couplings that matter, so the results are rough.", "All of one atom's couplings add up to: Cu +2.64 meV. In such a sum each counts as positive where it favours this order. In the model, parallel spins lie 2.9 meV per spin above this order, with the structure held.", "Cooled in UppASD, the model ends in another collinear order, 0.06 meV per spin below this order. That gain is 4.2% of the cooled state's energy. In that state the Cu–Cu pairs at 7.42 Å that are opposed in this order have a mean cosine of +1.00, and the Cu–Cu pairs at 7.47 Å that are parallel in this order have a mean cosine of −1.00. The gain is under twice what the fit misses its own energies by, so it doesn't show which state is really lower.", "In a classical Monte Carlo (UppASD) the cooled state orders at 4.2 K, against 11 K in mean field. Since that state isn't the collinear order that was calculated, neither of its temperatures is given as a value. In one direction its order has next to no stiffness, since its layers or chains are hardly coupled or since couplings cancel, and a lone layer or chain of such spins never quite orders. So the Monte Carlo's figure is only an estimate: the temperature at which the order spreads across the finite sample that was simulated, or across one of its layers. Whether and where the real crystal orders would depend on its anisotropy and on quantum fluctuations, which are left out.", "The remaining notes are on the crystal's structure and ground state.", "The crystal's relaxation began in space group P2_1/m with 14 atoms in the primitive cell, and didn't keep that symmetry.", "Against the structure on which the magnetic orders were first compared, the lowest one's relaxation strains the crystal by up to 16.9% and shifts atoms by up to 0.99 Å."]}, "run_times": {"this_property": ["r²SCAN+U+rVV10 single point, 18 runs (spin-polarised): from 18 s (28 atoms, 24 k-points) to 2.1 min (56 atoms, 12 k-points) on 16 vCPUs, summing to 15 min.", "UppASD, classical Heisenberg Monte Carlo temperature scan with the model's ground state (4 spins and 12 couplings per cell, supercells of some thousands of spins): 30 s on 16 vCPUs (AMD EPYC).", "Together these used 4.0 vCPU-hours."]}}